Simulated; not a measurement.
{"formula": "Na2Co(CO3)(SO4)", "space_group": "P2_1", "property": "magnetic ground state among collinear orders", "method": {"name": "r²SCAN+U (U = 2.3 eV on Co)", "program": "dft", "known_error": "On oxides and halides with a U in our tests, it told rightly whether a magnet has a net moment or is an antiferromagnet in 158 of 184, missed measured ordered moments by 0.3 μB on average, and gave an order to 10 of 11 that really have none. Its competing phases and elements may have used any of our builds. Put on one zero, their energies agreed within 0.13 meV per atom in nine of ten, but about one magnetic run in fifty ended in another state."}, "notes": ["The moments are spins alone, and a site's is that within a sphere whose radius is about 0.4 of its atom's shortest bond.", "A label such as O7 counts that element's sites, in the structure's order.", "In our tests on oxides, the gap in r²SCAN with a U missed measured ones by 0.5 eV on average, and was about as often too wide as too narrow.", "With a U, an order of the d orbitals can distort a crystal far more than it really does."], "caution": "Some of these results are doubtful; see the notes after them.", "structure": {"cell": {"a": 5.179, "b": 6.661, "c": 8.915, "beta": 91.38}, "sites": [["Na", "2a", 0.2263, 0, 0.2878], ["Na", "2a", 0.2334, 0.5046, 0.2857], ["Co", "2a", 0.2237, 0.2465, 0.8566], ["C", "2a", 0.2808, 0.2522, 0.5824], ["S", "2a", 0.2795, 0.75, 0.9204], ["O", "2a", 0.0534, 0.245, 0.6402], ["O", "2a", 0.1674, 0.7512, 0.0724], ["O", "2a", 0.1934, 0.57, 0.8374], ["O", "2a", 0.1937, 0.9293, 0.8357], ["O", "2a", 0.3185, 0.2535, 0.4442], ["O", "2a", 0.4321, 0.2498, 0.0632], ["O", "2a", 0.4702, 0.2579, 0.6822]], "relaxed_in": "r²SCAN+U (U = 2.3 eV on Co)", "starting_structure": "a calculated one from the Materials Project"}, "values": {"magnetic_order": "antiferromagnetic", "kind_of_order_is_decided_in_this_method": true, "net_moment_μB_per_formula_unit": 0.0, "site_moments_μB": {"Co": [2.59, -2.59], "O7": [0.04, -0.04], "O1": [0.04, -0.04]}, "list_of_orders": [{"order": "the ground state's order (spins opposed in half of the Co–Co pairs at 4.83 Å, half at 5.05 Å, none at 5.18 Å and half at 7.50 Å)", "energy_meV_per_magnetic_atom": -3.0}, {"order": "spins opposed in half of the Co–Co pairs at 4.83 Å, half at 5.05 Å, all at 5.18 Å and half at 7.50 Å", "energy_meV_per_magnetic_atom": -2.8}, {"order": "spins opposed in all of the Co–Co pairs at 4.83 Å, all at 5.05 Å, none at 5.18 Å and all at 7.50 Å", "energy_meV_per_magnetic_atom": -0.6}, {"order": "spins opposed in all of the Co–Co pairs at 4.83 Å, all at 5.05 Å, none at 5.18 Å and none at 7.50 Å", "energy_meV_per_magnetic_atom": -0.6}, {"order": "parallel spins", "energy_meV_per_magnetic_atom": 0}]}, "ground_state": {"method": "r²SCAN+U", "program": "dft", "energy_above_hull_meV_per_atom": 57}, "notes_on_the_results": {"notes": ["By their coarse meshes of k-points, the list's energies can be several meV off.", "The crystal's relaxation began in space group P2_1/m with 24 atoms in the primitive cell, and didn't keep that symmetry.", "Spins are opposed in half of the Co–Co pairs at 4.83 Å and in half at 5.05 Å. The spins form alternating (012) layers, 3.7 Å apart.", "This is the lowest state found from 11 collinear starts. The list's distances and energies, per Co, are from rougher runs with fewer k-points, on the structure relaxed from parallel spins. With the two compared states relaxed and with the full k-points, this state lies 3.0 meV per Co below parallel spins. The list leaves out further states, from −0.5 up.", "The electrons with a U may settle in several states, and this is the lowest that a search found in this cell. The orbitals with a U have less symmetry than the starting structure, and the atoms were free to follow. A run that starts from free atoms' orbitals, with high parallel spins, ends instead in another insulating state. That lies 2 meV per atom above the lowest state that a search of the orbitals finds, with both on a starting guess that a learned potential had relaxed and DFT hadn't."]}}